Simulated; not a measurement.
{"material": "amorphous Si₆₆Al₃₄ oxynitride with 60% N", "nominal_atomic_percent": {"Al": 14.12, "N": 35.08, "O": 23.39, "Si": 27.41}, "how_its_cells_were_made": "The learned potential PET-MAD-S 1.6 cooled 6 melts of about 100 atoms (starting temperature 3700 to 4200 K) at 82 to 93 K/ps, with its pressure corrected to DFT's, to 45% of their starting temperature, and then to 300 K in a few ps. VASP, in r²SCAN+rVV10 without spin, then relaxed each glass's atoms and volume at 0 K. Springs kept the hot anions from pairing. So fast a quench leaves more disorder than a real glass has, and the composition may really crystallise or unmix.", "cell": "Number 4 of 6. One cell's values scatter about the glass's.", "atoms_in_the_cell": {"Al": 14, "N": 34, "O": 24, "Si": 27}, "structure": {"method": "A learned potential's quench, last relaxed in r²SCAN+rVV10 by our DFT code.", "cubic_cell_side_angstrom": 10.328, "positions_angstrom": {"Al": [[6.11, 1.43, 1.91], [9.84, 8.84, 9.92], [2.09, 8.06, 3.36], [4.66, 1.32, 9.74], [5.93, 6.77, 1.68], [2.35, 1.63, 8.02], [6.86, 9.34, 3.53], [1.38, 4.09, 9.9], [7.46, 4.1, 2.93], [3.04, 4.82, 7.44], [9.48, 5.85, 0.52], [1.92, 2.81, 3.17], [7.24, 1.17, 8.88], [0.98, 0.26, 4.14]], "N": [[9.78, 6.04, 2.36], [9.8, 6.39, 4.96], [4.32, 10.27, 5.71], [9.84, 4.25, 9.68], [2.03, 6.05, 3.43], [6.18, 0.51, 0.17], [9.72, 1.75, 0.66], [8.65, 0.58, 7.75], [2.8, 7.85, 9.35], [5.56, 7.99, 9.77], [8.06, 3.09, 4.36], [4.59, 0.99, 2.96], [1.08, 10.06, 9.96], [3.15, 7.72, 4.89], [3.53, 0.27, 8.52], [0.49, 3.8, 3.96], [2.02, 1.58, 1.71], [0.17, 7.18, 10.11], [7.04, 6.11, 6.17], [3.77, 10.0, 0.66], [2.03, 5.38, 0.59], [4.47, 5.91, 7.94], [6.99, 5.97, 3.23], [5.6, 1.47, 7.94], [7.73, 6.78, 0.85], [9.72, 1.28, 5.1], [3.27, 3.84, 2.62], [8.41, 8.34, 3.46], [8.31, 8.43, 8.88], [7.7, 0.88, 2.64], [5.85, 8.6, 2.11], [4.6, 5.56, 1.47], [9.79, 3.2, 6.8], [8.82, 8.32, 6.25]], "O": [[9.41, 5.82, 7.56], [1.45, 4.67, 8.2], [4.82, 2.47, 5.37], [6.03, 3.22, 2.24], [8.37, 4.01, 1.43], [7.0, 5.95, 8.82], [1.05, 1.0, 7.11], [4.77, 5.62, 4.7], [5.81, 8.07, 4.83], [2.26, 7.77, 1.61], [3.48, 3.03, 7.53], [8.89, 9.53, 0.86], [2.46, 9.79, 3.22], [6.03, 3.94, 7.21], [0.66, 8.81, 4.46], [4.39, 8.44, 7.26], [7.08, 0.22, 4.91], [10.29, 0.36, 2.77], [4.47, 2.85, 0.26], [1.66, 2.36, 9.54], [7.6, 2.72, 9.55], [2.52, 5.09, 5.86], [2.38, 1.59, 4.5], [6.45, 9.53, 7.46]], "Si": [[3.17, 6.04, 4.78], [8.06, 1.34, 4.29], [8.73, 6.57, 6.32], [7.24, 7.39, 9.62], [10.1, 4.44, 7.94], [2.93, 5.4, 2.03], [4.62, 3.82, 1.59], [6.12, 5.51, 7.55], [4.94, 10.24, 7.37], [8.35, 6.94, 2.52], [2.67, 9.54, 9.69], [9.67, 3.09, 5.01], [9.84, 1.41, 6.87], [1.75, 7.05, 0.23], [4.08, 1.23, 4.59], [4.36, 8.58, 5.55], [1.01, 1.27, 0.4], [9.1, 0.5, 1.73], [0.33, 5.5, 3.7], [9.53, 8.13, 4.7], [5.06, 2.72, 6.96], [4.3, 7.45, 8.66], [5.43, 9.3, 0.65], [3.2, 0.42, 2.1], [8.08, 9.3, 7.46], [6.2, 6.41, 4.71], [8.81, 3.11, 0.17]]}}, "density": {"method": "The volume that VASP's r²SCAN+rVV10 gave after the learned potential's quench.", "known_error": "It was 4% from the measured density (root mean square) in 45 oxide glasses and dense films.", "g_per_cm3": 3.01}, "thermal_conductivity": {"method": "Calculated by the harmonic theory of Allen and Feldman, in r²SCAN+rVV10 without spin, by our plane-wave PAW DFT code. That relaxed the cell's atoms again at its volume, to 0.003 eV/Å, and found its force constants by perturbation theory, at 500 eV and Γ. They were interpolated to 4×4×4 wavevectors, with the long-ranged forces of the Born charges. A mode's diffusivity sums its couplings to the others by the heat flux, and we gave that sum's delta function a Gaussian's standard deviation of 1.7 meV, which is four spacings of the lower half of the modes. The modes have Bose–Einstein statistics, and the structure is frozen at every temperature. Anharmonicity, the long free paths of sound waves, any electrons' heat and a film's interfaces are left out.", "known_error": "It usually reads low, and it failed its check on films. For about 55 bulk oxide glasses at room temperature, it gave a median 0.8 of the measured value, and 0.65 to 1.1 for eight in ten. About a quarter of those were measured as diffusivities, which we multiplied by our own heat capacities. For 19 oxide and nitride films the median was 0.8 too, but that range was 0.5 to 1.6, and it predicted the changes between one laboratory's films no better than assuming none. In–Zn and In–Ga–Zn oxides read 0.45 to 0.75, and no oxide of Hf or Zr could be checked. Other temperatures are nearly unchecked, and the cold values can be much lower still, as Si₃N₄'s was at 100 K.", "cautions": ["Some of these results are doubtful; see the notes after them."], "at_300_k_w_per_m_k": 1.31, "along_x_y_and_z_at_300_k_w_per_m_k": [1.3, 1.36, 1.27], "by_temperature_w_per_m_k": {"100 K": 0.492, "150 K": 0.788, "200 K": 1.01, "250 K": 1.18, "300 K": 1.31, "400 K": 1.48, "500 K": 1.58, "600 K": 1.64}, "notes_on_the_results": {"cautions": ["In this cell, halving or doubling the Gaussian changes the value at 100 K by 11%."]}}, "dielectric_response": {"method": "Perturbation theory in r²SCAN+rVV10 by our DFT code, on a shifted 2×2×2 mesh, with the ions' part from the harmonic modes at Γ. One soft mode can dominate that part in a cell.", "known_error": "These weren't themselves checked against measurements. In 356 oxide cells both constants were a median 2% above those of a method in VASP, whose static constant erred by about 25% against measured oxides. That one was 1.6 to 1.8 times too high for five of nine films with much La or Zr, and only 0.4 to 0.6 of the four highest measured constants, those of Nb₂O₅, SrTa₂O₆, LaLuO₃ and a bismuth borate.", "electronic_dielectric_constant": 3.47, "static_dielectric_constant": 8.35, "mean_born_charges_e": {"Al": 2.86, "N": -2.32, "O": -1.97, "Si": 3.2}}, "run_times": ["r²SCAN+rVV10 relaxation, perturbation theory with a field and Allen–Feldman sums in our DFT code (99 atoms): 338 s on 16 vCPUs (AMD EPYC)."]}